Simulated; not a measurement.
{"formula": "Ag2PbAlF8", "space_group": "P-1", "property": "effective masses", "method": {"name": "r²SCAN without spin–orbit coupling or phonons, as the bare bands' conductivity masses, averaged over each edge's carriers at 300 K", "program": "The DFT code and BoltzTraP2 26.3.1"}, "notes": ["A carrier's mass is the harmonic mean over directions.", "The distance to the next band is the least at one k-point, among the states within 0.1 eV of the edge.", "A density-of-states mass is that of one band with both spins which would hold as many carriers.", "The moments are held in their order, which a real crystal may have lost at 300 K. Another order, even of nearly the same energy, can halve or double a heavy mass.", "Coordinates of k are in the reciprocal axes of the conventional cell.", "The remaining notes are on the crystal's structure and ground state.", "r²SCAN can choose the wrong magnetic order, or give one to a crystal that really has none."], "caution": "Some of these results are doubtful; see the notes after them.", "structure": {"cell": {"a": 4.685, "b": 5.237, "c": 6.975, "alpha": 93.89, "beta": 90.8, "gamma": 93.54}, "sites": [["Ag", "2i", 0.4615, 0.4844, 0.7341], ["Pb", "1a", 0, 0, 0], ["Al", "1b", 0, 0, 0.5], ["F", "2i", 0.12, 0.7889, 0.3026], ["F", "2i", 0.1529, 0.8157, 0.6819], ["F", "2i", 0.3208, 0.2141, 0.492], ["F", "2i", 0.4519, 0.26, 0.0084]], "relaxed_in": "r²SCAN", "starting_structure": "a calculated one from the Alexandria database"}, "values": {"electron_mass_mₑ": 6.2, "electron_masses_by_direction_mₑ": {"at 20° from c": 2.8, "at 14° from [110]": 12, "at 21° from [1−10]": 26}, "electron_density_of_states_mass_mₑ": 5.5, "effective_density_of_conduction_states_at_300_K_per_cm3": 3.3e+20, "conduction_bottom_at": "zone-boundary point k = (0, 0.5, −0.5)", "distance_to_the_next_conduction_band_of_its_spin_eV": 2.93, "distance_to_the_conduction_bottom_of_the_other_spin_eV": 2.92, "hole_mass_mₑ": 4.4, "hole_masses_by_direction_mₑ": {"at 19° from [1−10]": 3.3, "at 24° from the normal to the bc plane": 3.4, "at 10° from the normal to the ab plane": 12}, "hole_density_of_states_mass_mₑ": 3.9, "effective_density_of_valence_states_at_300_K_per_cm3": 1.9e+20, "valence_top_at": "near k = (0.45, 0.01, 0.18)", "distance_to_the_next_valence_band_of_its_spin_eV": 0.56, "distance_to_the_valence_top_of_the_other_spin_eV": 0.44}, "ground_state": {"method": "r²SCAN", "program": "dft", "energy_above_hull_meV_per_atom": 65, "magnetic_order": "ferromagnetic", "kind_of_order_is_decided_in_this_method": false}, "notes_on_the_results": {"notes": ["The gap of these bands, 0.23 eV, is well under HSE06's, 0.70, so their edges may be other states than the real ones, or have other shapes.", "The remaining notes are on the crystal's structure and ground state.", "The magnetic order is undecided, since the lowest states are too close to rank with confidence.", "The gap depends on the order: in r²SCAN and on the same k-points, another state, with opposed spins and no net moment, has a gap that is 0.15 eV wider.", "Without a U, the gap in r²SCAN of a compound with moments on an open d shell can be several times too narrow."], "on_the_method": {"known_error": "We have no test on magnets or on bands as narrow as its electrons' and holes', whose masses depend strongly on the functional, and whose real carriers often hop as small polarons."}}, "run_times": {"this_property": ["r²SCAN single point with band energies, 5 runs (12 atoms, 256 k-points, spin-polarised): from 21 s (bands at 162 k-points) to 61 s (bands at 2 k-points) on 16 vCPUs (Intel Xeon), summing to 3.5 min.", "BoltzTraP2, band interpolation and Boltzmann transport (12 atoms, 3 bands, 424 irreducible k-points): 3 s on 4 vCPUs (Intel Xeon).", "Together these used 57 vCPU-minutes."]}}